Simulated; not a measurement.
{"formula": "CsLi2CeBr6", "space_group": "R-3", "property": "effective masses", "method": {"name": "r²SCAN+U without spin–orbit coupling or phonons, as the bare bands' conductivity masses, averaged over each edge's carriers at 300 K", "program": "The DFT code and BoltzTraP2 26.3.1"}, "notes": ["A carrier's mass is the harmonic mean over directions.", "The distance to the next band is the least at one k-point, among the states within 0.1 eV of the edge.", "A density-of-states mass is that of one band with both spins which would hold as many carriers.", "The moments are held in their order, which a real crystal may have lost at 300 K. Another order, even of nearly the same energy, can halve or double a heavy mass.", "Values are capped at 50 mₑ. A heavier mass is only rough, and the interpolation's noise can make it far too light.", "These masses can depend strongly on the U, and with the same U two codes differed by a quarter in one of our tests. Real carriers in such a crystal may hop as small polarons, which are left out.", "Coordinates of k are in the reciprocal axes of the conventional cell.", "The remaining notes are on the crystal's structure and ground state.", "In our tests on UO₂, CeO₂ and CeF₃, the gap in r²SCAN+U was about 1 to 3 eV too narrow (against the measured gaps in Chen and Kaltsoyannis, J. Phys. Chem. C 126, 11426, 2022; Lukens et al., Chemical Science, 2023; and Itoh et al., Journal of Luminescence, 2009).", "r²SCAN+U can choose the wrong magnetic order, or give one to a crystal that really has none."], "caution": "Some of these results are doubtful; see the notes after them.", "values": {"electron_mass_mₑ": "over 50", "electron_masses_by_direction_mₑ": {"in the ab plane": "over 50", "along c": "over 50"}, "electron_density_of_states_mass_mₑ": 27, "effective_density_of_conduction_states_at_300_K_per_cm3": 3.5e+21, "conduction_bottom_at": "zone-boundary point k = (0.5, 0, 0.5)", "distance_to_the_next_conduction_band_of_its_spin_eV": 0.0, "distance_to_the_conduction_bottom_of_the_other_spin_eV": 0.84, "hole_mass_mₑ": "over 50", "hole_masses_by_direction_mₑ": {"in the ab plane": "over 50", "along c": "over 50"}, "hole_density_of_states_mass_mₑ": 22, "effective_density_of_valence_states_at_300_K_per_cm3": 2.5e+21, "valence_top_at": "zone-boundary point k = (0.5, 0, 0.5)", "distance_to_the_next_valence_band_of_its_spin_eV": 1.49, "distance_to_the_valence_top_of_the_other_spin_eV": 1.47}, "structure": {"cell": {"a": 7.099, "c": 26.252}, "sites": [["Cs", "3a", 0, 0, 0], ["Li", "6c", 0, 0, 0.1697], ["Ce", "3b", 0, 0, 0.5], ["Br", "18f", 0.0014, 0.3474, 0.4403]], "relaxed_in": "r²SCAN+U (U = 1 eV on Ce)", "starting_structure": "a calculated one from the Alexandria database"}, "ground_state": {"method": "r²SCAN+U", "program": "dft", "energy_above_hull_meV_per_atom": 32, "magnetic_order": "ferromagnetic", "kind_of_order_is_decided_in_this_method": false}, "notes_on_the_results": {"notes": ["Electrons, whose edge lies at the zone-boundary point k = (0.5, 0, 0.5): 180 mₑ in the ab plane and 1300 along c, with a harmonic mean of 250. Their density-of-states mass, that of one band with both spins which would hold as many carriers as all their valleys do, is 26.7 mₑ. At the edge's own wavevector, the next band of its spin lies 0.02 eV higher. Among the states within 0.1 eV of the edge, that vertical distance falls to zero. The other spin's edge lies about 0.84 eV higher.", "Holes, whose edge lies at the zone-boundary point k = (0.5, 0, 0.5): 24000 mₑ in the ab plane and over 100000 along c, with a harmonic mean of 35000. Their density-of-states mass, that of one band with both spins which would hold as many carriers as all their valleys do, is 21.7 mₑ. At the edge's own wavevector, the next band of its spin lies 1.59 eV lower. Among the states within 0.1 eV of the edge, that vertical distance falls to about 1.49 eV. The other spin's edge lies about 1.47 eV lower.", "The gap of these bands, 2.15 eV, is well under HSE06's, 4.83, so their edges may be other states than the real ones, or have other shapes.", "The conduction band may be cerium's 4f, which r²SCAN misplaces.", "A check of the slopes at some points suggests that the interpolation makes the electrons about 8% too heavy.", "The remaining notes are on the crystal's structure and ground state.", "The magnetic order is undecided, since the lowest states are too close to rank with confidence. The spins lie 7.1 Å or more apart and hardly couple, so they would be paramagnetic at all but the lowest temperatures."], "on_the_method": {"known_error": "We have no test on magnets or on bands as narrow as its electrons' and holes', whose masses depend strongly on the functional and the U, and whose real carriers often hop as small polarons."}}, "run_times": {"this_property": ["r²SCAN+U single point with band energies, 5 runs (10 atoms, 128 k-points, spin-polarised): from 18 s (bands at 24 k-points) to 71 s (bands at 320 k-points) on 16 vCPUs (Intel Xeon), summing to 3.5 min.", "BoltzTraP2, band interpolation and Boltzmann transport (10 atoms, 4 bands, 35 irreducible k-points): 3 s on 4 vCPUs (AMD EPYC).", "Together these used 56 vCPU-minutes."]}}